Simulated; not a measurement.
{"formula": "C10H4F2I2N2", "space_group": "C2/c", "property": "orbital make-up of the electronic states", "method": {"name": "r²SCAN+rVV10, with Löwdin's projections of the states", "program": "our DFT code", "known_error": "In our tests on 61 crystals, our DFT code and VASP agreed within 0.05 eV on a centre and 1 point on a share nine times in ten, but another choice of orbitals often changes a share by 10 to 60% of itself, and typically moves a centre by 0.1 eV, or by 0.3 for an early metal's d and 0.7 for a metal's p."}, "notes": ["Our DFT code projects the states on free atoms' orbitals, made orthogonal by Löwdin's method, and our own script averages over energy, so counts and shares are approximate.", "A shell's centre is the mean energy of the middle 80% of its filled states, over all its element's atoms, and its marks are the means around their 10% and 90% points. Its count includes its share of the bonds, so a formally empty shell has one too.", "What a shell has below the lowest energy that is counted, as in the 2s bands of N, O and F, is left out, so its count can be short.", "Energies are from the valence-band top, and states are counted down to −12 eV. A shell may have gaps between its marks, so its centre is a mean and needn't be a level. Weight in a distant band can pull a mark far out, and the centre too.", "The shares of the highest filled and the lowest empty state are means over any states that are degenerate with them. Those within 0.3 eV can differ, since a flatter band nearby can outweigh that state.", "The rest of the states lies in shells that aren't named, such as most elements' outer s, or in no orbital, as between the atoms.", "These states are calculated without spin–orbit coupling, which would split I 5p.", "The remaining notes are on the crystal's structure and ground state.", "In a crystal of molecules, the gap in r²SCAN+rVV10 was typically 35 to 45% narrower than by G₀W₀ in our tests."], "values": {"filled_shells": {"C 2p": {"electrons_per_atom": 2.6, "centre_eV": -5.04, "lower_mark_eV": -9.5, "upper_mark_eV": -0.9}, "H 1s": {"electrons_per_atom": 0.7, "centre_eV": -5.86, "lower_mark_eV": -9.9, "upper_mark_eV": -3.3}, "N 2p": {"electrons_per_atom": 3.6, "centre_eV": -3.8, "lower_mark_eV": -9.6, "upper_mark_eV": -0.9}, "I 5p": {"electrons_per_atom": 4.8, "centre_eV": -1.16, "lower_mark_eV": -4.0, "upper_mark_eV": -0.2}, "F 2p": {"electrons_per_atom": 5.3, "centre_eV": -5.88, "lower_mark_eV": -9.3, "upper_mark_eV": -3.4}}, "shares_within_0.3_eV_of_the_valence_band_top_percent": {"I 5p": 81, "C 2p": 13, "N 2p": 4, "F 2p": 1, "the rest": 1}, "shares_within_0.3_eV_of_the_conduction_band_bottom_percent": {"C 2p": 76, "N 2p": 14, "I 5p": 3, "the rest": 6}, "shares_of_the_highest_filled_state_percent": {"I 5p": 84, "C 2p": 13, "N 2p": 3}, "shares_of_the_lowest_empty_state_percent": {"C 2p": 76, "N 2p": 15, "I 5p": 3, "the rest": 6}}, "structure": {"cell": {"a": 10.645, "b": 11.509, "c": 9.652, "beta": 106.67}, "sites": [["C", "8f", 0.0184, 0.2211, 0.427], ["C", "8f", 0.0198, 0.3042, 0.1828], ["C", "8f", 0.0287, 0.2284, 0.9526], ["C", "8f", 0.0981, 0.3935, 0.1551], ["C", "8f", 0.1107, 0.3193, 0.9433], ["H", "8f", 0.0016, 0.1635, 0.8683], ["H", "8f", 0.1507, 0.3271, 0.8521], ["N", "8f", 0.1442, 0.4029, 0.0438], ["I", "8f", 0.1555, 0.0909, 0.4255], ["F", "8f", 0.1307, 0.48, 0.2511]], "relaxed_in": "r²SCAN+rVV10", "starting_structure": "a measured one from the Crystallography Open Database"}, "ground_state": {"method": "r²SCAN+rVV10", "program": "our DFT code", "energy_above_hull_meV_per_atom": 340, "magnetic_order": "none"}, "notes_on_the_results": {"notes": ["The remaining notes are on the crystal's structure and ground state.", "The crystal's relaxation began in space group P-1 with 40 atoms in the primitive cell, and ended within 0.03 Å of the higher symmetry of space group C2/c."]}, "run_times": {"this_property": ["Our DFT code, r²SCAN+rVV10 single point with density of states (40 atoms, 48 k-points, 384-point k-mesh for the density of states): 5.1 min on 16 vCPUs (Intel Xeon)."]}}